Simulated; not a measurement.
{"formula": "BaBiF6", "space_group": "P4_2/mcm", "property": "magnetic ground state among collinear orders", "method": {"name": "r²SCAN", "program": "dft", "known_error": "On insulators without a U in our tests, it told rightly whether a magnet has a net moment or is an antiferromagnet in 124 of 135, missed measured ordered moments by 0.4 μB on average, and gave an order to 9 of 22 that really have none. Its competing phases and elements may have used any of our builds. Put on one zero, their energies agreed within 0.13 meV per atom in nine of ten, but about one magnetic run in fifty ended in another state."}, "notes": ["The moments are spins alone, and a site's is that within a sphere whose radius is about 0.4 of its atom's shortest bond.", "A label such as F1 counts that element's sites, in the structure's order.", "The values leave out spin–orbit coupling."], "caution": "Some of these results are doubtful; see the notes after them.", "values": {"magnetic_order": "antiferromagnetic", "kind_of_order_is_decided_in_this_method": true, "net_moment_μB_per_formula_unit": 0.0, "site_moments_μB": {"Bi": [0.14, -0.14], "F1": [0.11, -0.11], "F2": [0.12, -0.12]}, "list_of_orders": [{"order": "the ground state's order (spins opposed in none of the F2–F2 pairs at 2.82 Å, none of the F1–F2 pairs at 3.25 Å and half at 3.30 Å)", "energy_meV_per_magnetic_atom": -1.9}, {"order": "spins opposed in all of the F2–F2 pairs at 2.82 Å, all of the F1–F2 pairs at 3.25 Å and half at 3.30 Å", "energy_meV_per_magnetic_atom": -1.8}, {"order": "spins opposed in half of the F2–F2 pairs at 2.82 Å, half of the F1–F2 pairs at 3.25 Å and half at 3.30 Å", "energy_meV_per_magnetic_atom": -1.7}, {"order": "parallel spins", "energy_meV_per_magnetic_atom": 0}]}, "structure": {"cell": {"a": 5.584, "c": 9.257}, "sites": [["Ba", "2b", 0, 0, 0.25], ["Bi", "2c", 0.5, 0.5, 0], ["F", "4i", 0.2241, 0.2241, 0], ["F", "8o", 0.3021, 0.3021, 0.3449]], "relaxed_in": "r²SCAN", "starting_structure": "a calculated one from the Open Quantum Materials Database"}, "ground_state": {"method": "r²SCAN", "program": "dft", "energy_above_hull_meV_per_atom": 104}, "notes_on_the_results": {"notes": ["By their coarse meshes of k-points, the list's energies can be several meV off.", "Learned potentials relaxed some other structures of this formula and put them higher, and DFT didn't calculate them, so one may still be lower.", "Spins are parallel out to 3.25 Å, and opposed in half of the F1–F2 pairs at 3.30 Å and in all of the F1–F1 pairs at 3.54 Å. Each spin is spread over several atoms or lies between them. The spin density's absolute value adds up to 1.06 μB per formula unit, and the moments within atomic spheres, without their signs, to 0.82. The state that counts as parallel spins has a net moment of 1.00 μB per formula unit.", "This is the lowest state found from 15 collinear starts. The list's distances and energies, per Bi or F atom, are from rougher runs with fewer k-points, on the structure relaxed from parallel spins. With the full k-points, and relaxed only where that promised a gain, this state lies 1.7 meV per Bi or F atom below parallel spins. Relaxing this order promised next to no gain, so its structure is the one to which the parallel start relaxed. The list leaves out the starts that lost their opposed spins, or that were compared only on other k-points, and some higher states.", "The ground state's band edges weren't searched for again with spin–orbit coupling, so its gap with that may be too wide.", "Where a spin is spread over several atoms, as here, the gap in r²SCAN was typically about half of HSE06's in our tests.", "By the formula's charges, its Bi has a partly filled s shell, so in the real crystal those ions may split into two valences, and have no moments. In our tests the lowest forms of BaBiO₃, SrBiO₃ and BiO₂ had two Bi sites and no moments.", "In a separate calculation of its elastic constants at 0 K, a strain lowered the structure's energy, so it came out mechanically unstable. These values are for it undistorted. That separate calculation had parallel spins, on the nearly identical structure to which they relax."]}}